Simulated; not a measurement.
{"formula": "Rb4NpF10", "space_group": "I4/m", "property": "refractive index and optical absorption", "method": {"name": "r²SCAN by independent particles, moved to HSE06's gap, without excitons, local fields, phonons or spin–orbit coupling", "program": "dft"}, "notes": ["Optical spectrum by independent particles, in the DFT code with r²SCAN, without excitons, local fields, phonons or spin–orbit coupling. Every transition is moved up by 1.05 eV, which makes the least direct gap 1.15 eV, as in HSE06. That is also its band gap.", "The remaining notes are on the crystal's structure and ground state.", "A partly filled 5f shell has several states in r²SCAN, and a calculation can end in one that is up to 0.1 eV per atom above the lowest, with another gap and another ranking of the magnetic orders.", "The ground state's moments on neptunium are the spins alone, without the orbital moments that spin–orbit coupling brings. The real moments on neptunium, and their order, may be quite different, or they may vanish.", "r²SCAN puts the filled 5f levels of neptunium too high and the empty ones too low, so the real gap may be much wider than r²SCAN's, as it was by 1.5 to 2 eV in our tests of three dioxides.", "r²SCAN can choose the wrong magnetic order, or give one to a crystal that really has none."], "caution": "Some of these results are doubtful; see the notes after them.", "values": {"refractive_index_at_589_nm": null, "onset_of_direct_absorption_at_1_per_μm_eV": null}, "structure": {"cell": {"a": 9.738, "c": 6.409}, "sites": [["Rb", "8h", 0.1931, 0.4083, 0], ["Np", "2a", 0, 0, 0], ["F", "4d", 0, 0.5, 0.25], ["F", "16i", 0.0879, 0.1545, 0.1923]], "relaxed_in": "r²SCAN", "starting_structure": "a calculated one from the Alexandria database"}, "ground_state": {"method": "r²SCAN", "program": "dft", "energy_above_hull_meV_per_atom": 6, "magnetic_order": "antiferromagnetic", "kind_of_order_is_decided_in_this_method": false}, "notes_on_the_results": {"notes": ["The unshifted direct gap is under 0.15 eV. The dipoles grow as one over that gap, and a shift doesn't shrink them, so the absorption near the edge can be far too high. So none of the figures in these notes is given as a value.", "The transition across r²SCAN's least direct gap is forbidden or nearly so: its Kane energy 2|p|²/m is under 0.01 eV. No transition at that point up to 3.0 eV higher has a mean Kane energy of 1 eV. But absorption is strong just above that gap, from transitions at other k-points, so this one doesn't describe the edge, which is given no Kane energy.", "Averaged over polarisations, absorption reaches 1 per μm (10⁴ cm⁻¹) at 1.15 eV, which is at the band gap of 1.15 eV, and 10 per μm at 1.15 eV. At 589 nm (2.10 eV) it is 0.90 per μm.", "Up to 8 eV, the mean ε₂, smoothed by 0.1 eV, has 6 peaks, of which the lowest in energy and the most prominent are 0.59 at 2.4 eV, 1.3 at 4.2 eV, 2.1 at 5.1 eV and 1.7 at 6.6 eV.", "With the ions held, the mean permittivity is 3.49 in the static limit, for a long-wave index of 1.87 and a birefringence of 0.218. At 589 nm the mean refractive index is 1.47 (1.51 across c and 1.39 along c), with a birefringence of 0.201. That photon's energy lies above the direct gap, so the index there is the real part of a complex one, and can change fast with the wavelength. The mean index rises by 0.0833 from 656 to 486 nm, for an Abbe number of 5.7, which doesn't count, since the crystal absorbs at or near those wavelengths.", "Sunlight (AM1.5G) offers 42.4 mA/cm² above the band gap of 1.15 eV, of which a film 500 nm thick on a mirror, with no reflection at its front, absorbs 30.8. With only the radiative loss of a perfect absorber with that gap, the film's efficiency would be 24.1%.", "The shift exceeds the gap that it corrects, so the strength of the absorption near the edge is uncertain. In a magnet one shift for all transitions is crude, and those within an ion's own shell, which colour many such crystals, are missing. With Np, spin–orbit coupling could lower the edge by anything from almost nothing to about 1.2 eV, and no value from this spectrum is corrected for that. If p, d or f levels of Np form a band edge, spin–orbit coupling mixes them, which can brighten a weak or forbidden transition, though not one that parity forbids. r²SCAN misplaces the f levels of Np, so the transitions from or to them are unreliable.", "The order of its spins splits polarisations that the given structure makes alike, so the spread of the onsets is unsure, and the birefringence may owe something to that order.", "The remaining notes are on the crystal's structure and ground state.", "The magnetic order is undecided, since the lowest states are too close to rank with confidence."], "on_the_method": {"known_error": "Our tests don't cover a spectrum that fails its checks."}}, "run_times": {"this_property": ["HSE06 single point with band energies, 2 runs (30 atoms, 18 k-points, bands at 10 k-points, spin-polarised): 13 to 17 min each on 32 vCPUs.", "PBEsol+U single point, with its SCF unconverged (30 atoms, 6 k-points, spin-polarised): 62 s on 4 vCPUs (AMD EPYC).", "PBEsol+U single point, 2 runs (30 atoms, 6 k-points, spin-polarised): 46 to 55 s each on 4 vCPUs (AMD EPYC).", "PBEsol+U search for the lowest filling of the orbitals (30 atoms, 6 k-points, spin-polarised, light settings): 13 min on 4 vCPUs (AMD EPYC).", "r²SCAN single point with independent-particle optics, 2 runs (30 atoms, 180 k-points, spin-polarised): 4.6 min (1 k-point for the optics, 61 empty bands) and 1.8 h (140 empty bands, k·p interpolation between the k-points) on 16 vCPUs (AMD EPYC).", "Together these used 46 vCPU-hours."]}}